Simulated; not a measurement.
{"formula": "CaPd8Ga4", "space_group": "I4/mmm", "property": "Bader charges", "method": {"name": "r²SCAN, with Bader's analysis of the density", "program": "our DFT code", "known_error": "In our tests on over 100 crystals, our DFT code's and VASP's mean charges of an element differed by 0.01 e in the median, and by about 0.3 e at most, in perchlorates, where our DFT code's match a calculation with all the electrons."}, "notes": ["Sites are numbered by element in the order of the structure's list, and are given only where an element's atoms differ by 0.05 e or more.", "A Bader charge is not an oxidation state: in a salt it's usually smaller, and in an alloy it also counts how the atoms share the space.", "Our own script averages the atoms' charges, and gives any maximum of the density on a bond between two like atoms of a non-metal or metalloid to those atoms.", "Electrons between the atoms, as in an electride, count as an atom's unless the density has a maximum there."], "values": {"mean_charges_e": {"Ca": 1.44, "Pd": -0.42, "Ga": 0.48}, "charges_of_unlike_sites_e": {"Pd1": -0.37, "Pd2": -0.47}, "mean_basin_volumes_Å3": {"Ca": 12.8, "Pd": 17.8, "Ga": 12.4}}, "structure": {"cell": {"a": 8.783, "c": 5.316}, "sites": [["Ca", "2a", 0, 0, 0], ["Pd", "8i", 0.3395, 0, 0], ["Pd", "8j", 0.2772, 0.5, 0], ["Ga", "8f", 0.25, 0.25, 0.25]], "relaxed_in": "r²SCAN", "starting_structure": "a calculated one from the Alexandria database"}, "ground_state": {"method": "r²SCAN", "program": "our DFT code", "energy_above_hull_meV_per_atom": 64, "magnetic_order": "none"}, "run_times": {"this_property": ["Our DFT code, r²SCAN single point with Bader charges (13 atoms, 500 k-points): 49 s on 4 vCPUs (Intel Xeon)."]}}